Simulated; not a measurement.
{"formula": "Sr2BiAlO6", "space_group": "Fm-3m", "property": "band gap", "method": {"name": "HSE06, without phonons or spin–orbit coupling, but for the values that name the coupling", "program": "dft", "known_error": "In our tests on 150 semiconductors to which it gave 1 to 4 eV, HSE06 missed the measured gap by 0.3 eV on average, and was up to about 1 eV too narrow in ionic ones."}, "notes": ["The change that spin–orbit coupling makes to the gap is from HSE06 made self-consistent with it."], "structure": {"cell": {"a": 7.944}, "sites": [["Sr", "8c", 0.25, 0.25, 0.25], ["Bi", "4a", 0, 0, 0], ["Al", "4b", 0.5, 0.5, 0.5], ["O", "24e", 0.26, 0, 0]], "relaxed_in": "r²SCAN", "starting_structure": "a calculated one from the Materials Project"}, "values": {"band_gap_eV": 1.89, "gap_type": "direct", "valence_top_at": "Γ", "conduction_bottom_at": "Γ", "least_direct_gap_eV": 1.89, "band_gap_with_spin_orbit_eV": 1.93, "least_direct_gap_with_spin_orbit_eV": 1.93}, "ground_state": {"method": "r²SCAN", "program": "dft", "energy_above_hull_meV_per_atom": 36, "band_gap_eV": 0.92, "band_gap_with_spin_orbit_eV": 0.96, "magnetic_order": "none"}, "run_times": {"this_property": ["HSE06 single point with band energies (10 atoms, 5×5×5 k-mesh, bands at 1 k-point): 8 s on 16 vCPUs (AMD EPYC).", "HSE06 single point (10 atoms, 3×3×3 k-mesh): 5 s on 16 vCPUs (AMD EPYC).", "HSE06+SOC single point (10 atoms, 3×3×3 k-mesh): 17 s on 16 vCPUs (AMD EPYC).", "Together these used 8.0 vCPU-minutes."]}}